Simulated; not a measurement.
{"formula": "Ca11Al14O32", "space_group": "C2", "property": "band gap under pressure", "method": {"name": "r²SCAN, from cells of slightly less and more volume with the shape and atoms relaxed, at 0 K", "program": "dft", "known_error": "In our tests of r²SCAN on nine mostly stiff crystals without moments, the gap's dE/d ln V was on average 1.0 eV from the measured one and its dE/dP 7 meV per GPa, though a soft crystal's error per GPa can be many times that."}, "notes": ["The remaining notes are on the crystal's structure and ground state.", "The gap in r²SCAN is typically 20 to 30% too narrow, by our tests."], "values": {"gap_slope_with_pressure_meV_per_GPa": 17.8, "gap_slope_with_log_volume_eV": -1.74, "least_direct_gap_slope_with_log_volume_eV": -1.81, "hydrostatic_bulk_modulus_GPa": 97.9}, "structure": {"cell": {"a": 16.972, "b": 11.986, "c": 11.945, "beta": 134.74}, "sites": [["Ca", "2a", 0, 0, 0], ["Ca", "2a", 0, 0.4742, 0], ["Ca", "2b", 0, 0.7275, 0.5], ["Ca", "4c", 0.1124, 0.8637, 0.8609], ["Ca", "4c", 0.1338, 0.3558, 0.3882], ["Ca", "4c", 0.2477, 0.1111, 0.6321], ["Ca", "4c", 0.2499, 0.6098, 0.8871], ["Al", "2a", 0, 0.7359, 0], ["Al", "2b", 0, 0.9886, 0.5], ["Al", "4c", 0.017, 0.5936, 0.2498], ["Al", "4c", 0.0176, 0.1269, 0.2868], ["Al", "4c", 0.1255, 0.3592, 0.8735], ["Al", "4c", 0.2263, 0.8772, 0.2124], ["Al", "4c", 0.2325, 0.8434, 0.7496], ["Al", "4c", 0.2492, 0.6098, 0.6251], ["O", "4c", 0.0325, 0.2602, 0.7382], ["O", "4c", 0.0434, 0.4652, 0.8492], ["O", "4c", 0.0556, 0.6449, 0.1548], ["O", "4c", 0.0622, 0.0582, 0.4525], ["O", "4c", 0.0644, 0.6787, 0.748], ["O", "4c", 0.0683, 0.0458, 0.8844], ["O", "4c", 0.0948, 0.8274, 0.034], ["O", "4c", 0.1008, 0.8968, 0.6555], ["O", "4c", 0.1475, 0.5534, 0.436], ["O", "4c", 0.1497, 0.1633, 0.3613], ["O", "4c", 0.1805, 0.4235, 0.2456], ["O", "4c", 0.1918, 0.0145, 0.2232], ["O", "4c", 0.1926, 0.7106, 0.6571], ["O", "4c", 0.2148, 0.4128, 0.8607], ["O", "4c", 0.2174, 0.3052, 0.0659], ["O", "4c", 0.2189, 0.2957, 0.6302]], "relaxed_in": "r²SCAN", "starting_structure": "a calculated one from the Materials Project"}, "ground_state": {"method": "r²SCAN", "program": "dft", "energy_above_hull_meV_per_atom": 14, "band_gap_eV": 3.83, "magnetic_order": "none"}, "notes_on_the_results": {"notes": ["With 2% less and more volume (steps of 0.02 in ln V), and the shape and atoms relaxed, the pressure changes by +2.03 and −1.88 GPa, which is a bulk modulus of 97.9 GPa. Each 1% of volume changes a by 0.33%, b by 0.33% and c by 0.34%, and the angles too.", "The r²SCAN gap changes by +34 meV when squeezed and by −36 meV when stretched, so dE/d ln V is −1.74 eV and dE/dP is 17.8 meV per GPa.", "The least direct gap changes by +36 meV when squeezed and by −36 meV when stretched, so its dE/d ln V is −1.81 eV and its dE/dP is 18.5 meV per GPa."]}, "run_times": {"this_property": ["r²SCAN relaxation in a fixed cell, 7 runs (57 atoms, 60 k-points): from 95 s (3 steps) to 2.6 min (4 steps) on 16 vCPUs (AMD EPYC), summing to 14 min.", "r²SCAN single point with band energies, 3 runs (57 atoms, 16 k-points, bands at 44 k-points): 59 to 76 s each on 16 vCPUs (AMD EPYC), summing to 3.4 min.", "Together these used 4.7 vCPU-hours."]}}